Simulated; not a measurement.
{"formula": "CaV2O5", "space_group": "Pmmn", "property": "thermal expansion", "method": {"name": "the quasi-harmonic approximation to first order (Grüneisen's relation), by finite displacements in r²SCAN+U", "program": "The DFT code for the forces and stresses, with our own scripts for the phonons and their sums", "known_error": "In our test of r²SCAN on 31 insulators without moments, mostly simple and all bonded in three dimensions, the mean coefficient near 300 K was typically 9% from the measured one, and nine in ten were within 20%, while the seven whose axes were compared, all uniaxial, were typically 1 × 10⁻⁶/K off along an axis and 4 at worst, which a crystal that expands more may exceed."}, "notes": ["The phonons are frozen waves at 4 special wavevectors, in supercells of up to 32 atoms, with the crystal pulled and pushed by up to 0.8%.", "The modes and the stiffness are kept as at 0 K, so above 300 K a real crystal's coefficient usually rises further than these do.", "The full quasi-harmonic approximation, which lets the crystal soften as it swells and here, as a simplification, takes each frequency as a straight line in the strain, tends to overshoot in insulators.", "The listed modes are at the volume of 0 K, and their Grüneisen parameters are for pressure from all sides. A single mode's is less sure than a group's, above all at a low frequency.", "Left out are defects, melting and other changes of phase, and any anharmonicity beyond the modes' shift with strain.", "The spins are held in their order of 0 K at every temperature, so the change of volume as that order is lost, as in Invar, is left out too, as is their heat capacity.", "Heat's excitation of an ion's low-lying d or f levels isn't calculated, so where such levels are unequally filled the axes can be far off.", "A mean coefficient is over the directions, and at one temperature unless a range is named. The bulk moduli are Reuss's bound. Those at 0 and 300 K are the static lattice's at those temperatures' volumes, so they have only the softening that comes from swelling. The modes are grouped by frequency, and their Grüneisen parameters are weighted by heat capacity. Those, the thermal pressures and any compliances are at the volume of 0 K with zero-point motion, and the mean coefficient is the thermal pressure over three times the modulus there.", "Wavevectors q are in the reciprocal axes of the conventional cell.", "The remaining notes are on the crystal's structure and ground state.", "r²SCAN+U can choose the wrong magnetic order, or give one to a crystal that really has none.", "A U can give moments to a compound with one d electron that really has none, as it does the metal SrVO₃, and VO₂, whose ions really pair."], "caution": "Some of these results are doubtful; see the notes after them.", "values": {"mean_linear_expansion_at_300_K_1e-6_per_K": 9.9, "expansion_by_axis_at_300_K_1e-6_per_K": {"a": 12.7, "b": 3.2, "c": 13.6}, "thermal_pressure_by_axis_at_300_K_MPa_per_K": {"a": 3.3, "b": 2.2, "c": 1.9}, "compliances_at_0_K_per_TPa": {"S11": 8.76, "S22": 7.86, "S33": 15.3, "S12": -3.85, "S13": -3.89, "S23": -0.93}, "mean_linear_expansion_by_temperature_1e-6_per_K": {"100 K": 4.8, "200 K": 8.3, "300 K": 9.9, "400 K": 10.7, "500 K": 11.1, "700 K": 11.6, "1000 K": 11.8, "1300 K": null}, "mean_linear_expansion_from_300_to_1000_K_1e-6_per_K": 11.3, "fully_quasi_harmonic_expansion_at_300_K_1e-6_per_K": 10.2, "mean_gruneisen_parameter_at_300_K": 0.84, "mean_frequency_by_third_of_the_modes_cm-1": {"lowest": 168, "middle": 339, "highest": 669}, "gruneisen_parameter_by_third_of_the_modes": {"lowest": 1.3, "middle": 0.4, "highest": 0.6}, "part_of_mean_expansion_by_third_of_the_modes_1e-6_per_K": {"lowest": 6.5, "middle": 1.8, "highest": 1.5}, "thermal_pressure_at_300_K_MPa_per_K": 2.0, "zero_point_swelling_percent_of_volume": 0.79, "volume_at_300_K_Å3_per_atom": 12.67, "density_at_300_K_g_per_cm3": 3.64, "static_bulk_modulus_GPa": 70, "bulk_modulus_at_0_K_GPa": 69, "bulk_modulus_at_300_K_GPa": 68, "heat_capacity_at_constant_pressure_at_300_K_J_per_K_mol_atoms": 18.6, "specific_heat_at_300_K_J_per_g_K": 0.669, "calculated_wavevectors": [{"at": "q = (0, 1/2, 0)", "percent_of_zone": 25.0, "modes_as_cm-1_and_gruneisen_parameter": [[47, 1.3], [47, 1.3], [69, 1.1], [69, 1.1], [101, 0.9], [101, 0.9], [162, 1.0], [162, 1.0], [163, 1.8], [163, 1.8], [206, 1.98], [206, 1.98], [209, 2.14], [209, 2.14], [237, 0.86], [237, 0.86], [238, 1.27], [238, 1.27], [260, 1.12], [260, 1.12], [286, 0.02], [286, 0.02], [312, 0.37], [312, 0.37], [343, 0.41], [343, 0.41], [385, 0.22], [385, 0.22], [391, 0.55], [391, 0.55], [407, 0.22], [407, 0.22], [498, 0.33], [498, 0.33], [538, 0.58], [538, 0.58], [558, 0.81], [558, 0.81], [626, 0.73], [626, 0.73], [635, 0.51], [635, 0.51], [740, 1.11], [740, 1.11], [913, 0.05], [913, 0.05], [937, -0.01], [937, -0.01]]}, {"at": "q = (0, 1/2, 1/2)", "percent_of_zone": 25.0, "modes_as_cm-1_and_gruneisen_parameter": [[96, 0.7], [96, 0.7], [114, 2.4], [114, 2.4], [130, 1.1], [130, 1.1], [155, -0.1], [155, -0.1], [158, 0.6], [158, 0.6], [173, 2.05], [173, 2.05], [182, 2.29], [182, 2.29], [237, 1.3], [237, 1.3], [248, 1.35], [248, 1.35], [250, 1.04], [250, 1.04], [278, 0.07], [278, 0.07], [308, 0.3], [308, 0.3], [348, 0.38], [348, 0.38], [384, 0.16], [384, 0.16], [386, 0.52], [386, 0.52], [417, 0.17], [417, 0.17], [490, 0.51], [490, 0.51], [539, 0.53], [539, 0.53], [558, 0.82], [558, 0.82], [584, 0.57], [584, 0.57], [626, 0.73], [626, 0.73], [664, 1.03], [664, 1.03], [938, 0.14], [938, 0.14], [993, 0.12], [993, 0.12]]}, {"at": "q = (1/2, 1/2, 0)", "percent_of_zone": 25.0, "modes_as_cm-1_and_gruneisen_parameter": [[136, 0.6], [136, 0.6], [155, 1.7], [155, 1.7], [159, 2.8], [159, 2.8], [178, 1.38], [178, 1.38], [183, 1.96], [183, 1.96], [201, 0.75], [201, 0.75], [255, 0.94], [255, 0.94], [258, 0.42], [258, 0.42], [272, 0.45], [272, 0.45], [278, 0.73], [278, 0.73], [315, 0.34], [315, 0.34], [319, 0.24], [319, 0.24], [354, 0.42], [354, 0.42], [363, 0.26], [363, 0.26], [432, 0.61], [432, 0.61], [442, 0.6], [442, 0.6], [468, 0.44], [468, 0.44], [507, 0.62], [507, 0.62], [522, 0.7], [522, 0.7], [573, 1.07], [573, 1.07], [698, 0.56], [698, 0.56], [730, 0.82], [730, 0.82], [889, 0.1], [889, 0.1], [904, 0.02], [904, 0.02]]}, {"at": "q = (1/2, 1/2, 1/2)", "percent_of_zone": 25.0, "modes_as_cm-1_and_gruneisen_parameter": [[125, 0.8], [125, 0.8], [129, -0.1], [129, -0.1], [158, 2.7], [158, 2.7], [172, 0.78], [172, 0.78], [173, 0.97], [173, 0.97], [190, 1.77], [190, 1.77], [234, 0.41], [234, 0.41], [259, -0.22], [259, -0.22], [268, 0.98], [268, 0.98], [270, 0.38], [270, 0.38], [330, 0.73], [330, 0.73], [334, 0.59], [334, 0.59], [363, 0.33], [363, 0.33], [371, 0.44], [371, 0.44], [426, 0.53], [426, 0.53], [438, 0.54], [438, 0.54], [462, 0.47], [462, 0.47], [503, 0.62], [503, 0.62], [514, 0.62], [514, 0.62], [570, 1.12], [570, 1.12], [676, 0.49], [676, 0.49], [708, 0.72], [708, 0.72], [909, 0.21], [909, 0.21], [928, 0.12], [928, 0.12]]}]}, "structure": {"origin_choice": 2, "cell": {"a": 3.57, "b": 11.334, "c": 4.943}, "sites": [["Ca", "2a", 0.25, 0.25, 0.1525], ["V", "4e", 0.25, 0.5966, 0.3878], ["O", "2b", 0.25, 0.75, 0.5463], ["O", "4e", 0.25, 0.0745, 0.4644], ["O", "4e", 0.25, 0.6242, 0.0601]], "relaxed_in": "r²SCAN+U (U = 1 eV on V)", "starting_structure": "a calculated one from the Materials Project"}, "ground_state": {"method": "r²SCAN+U", "program": "dft", "energy_above_hull_meV_per_atom": 0, "magnetic_order": "antiferromagnetic"}, "notes_on_the_results": {"notes": ["As a check, a set that samples the zone more coarsely (2 special wavevectors, in supercells of up to 32 atoms) gives a mean coefficient of 9.4 × 10⁻⁶/K and a mean Grüneisen parameter of 0.79, both at 300 K. Along an axis the two sets' coefficients differ by up to 2.7 × 10⁻⁶/K. Both sets were chosen by the learned potential PET-OMat, which gives 25.3 × 10⁻⁶/K for the mean coefficient at 300 K, on a structure that the potential relaxed and DFT didn't.", "By 1300 K its length along an axis has changed by over 1.7%, beyond which this first-order theory isn't trusted. At face value, and if the crystal stays solid, its mean coefficient is 11.9 × 10⁻⁶/K at 1300 K, which isn't counted as a result.", "In the coarser set of wavevectors, the Grüneisen parameters of the groups of modes differ by up to 0.11, and their mean frequencies by up to 1%.", "Modes with a negative Grüneisen parameter cancel under 1% of what the rest adds to the mean coefficient. In the coarser set that share is 1%.", "In DFT the crystal has no imaginary mode at the wavevectors that were calculated for these numbers, near the volume that zero-point motion gives it. It is stable throughout the zone in the learned potential PET-OMat, on a structure that the potential relaxed and DFT didn't.", "A separate calculation of its harmonic spectrum, by frozen waves, found no imaginary mode at its own wavevectors."]}, "run_times": {"this_property": ["The learned potential PET-OMat, relaxation, and quasi-harmonic phonons in supercells (16-atom unit cell): 5.3 min on 4 vCPUs (AMD EPYC).", "r²SCAN+U single point, 200 runs (spin-polarised): from 10 s (16 atoms, 112 k-points) to 75 s (32 atoms, 75 k-points) on 16 vCPUs, summing to 2.5 h.", "Together these used 40 vCPU-hours."]}}